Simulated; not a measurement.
{"formula": "NaMgH3", "space_group": "Pnma", "property": "effective masses", "method": {"name": "r²SCAN without spin–orbit coupling or phonons, as the bare bands' conductivity masses, averaged over each edge's carriers at 300 K", "program": "The DFT code and BoltzTraP2 26.3.1", "known_error": "In our tests against HSE06 with spin–orbit coupling, r²SCAN's mean masses were 8% off for the electrons of 12 semiconductors and 13% off for the holes of nine, which were mostly too light."}, "notes": ["A carrier's mass is the harmonic mean over directions.", "The distance to the next band is the least at one k-point, among the states within 0.1 eV of the edge.", "The remaining notes are on the crystal's structure and ground state.", "The gap in r²SCAN is typically 20 to 30% too narrow, by our tests."], "structure": {"cell": {"a": 5.415, "b": 7.604, "c": 5.333}, "sites": [["Na", "4c", 0.0317, 0.25, 0.5061], ["Mg", "4a", 0, 0, 0], ["H", "4c", -0.0245, 0.25, 0.08], ["H", "8d", 0.2075, 0.5418, 0.2938]], "relaxed_in": "r²SCAN", "starting_structure": "a measured one from the Crystallography Open Database"}, "values": {"electron_mass_mₑ": 0.51, "electron_masses_by_direction_mₑ": {"along a": 0.44, "along b": 0.54, "along c": 0.55}, "electron_density_of_states_mass_mₑ": 0.52, "effective_density_of_conduction_states_at_300_K_per_cm3": 9.5e+18, "conduction_bottom_at": "Γ", "distance_to_the_next_conduction_band_eV": 0.0, "hole_mass_mₑ": 1.3, "hole_masses_by_direction_mₑ": {"along a": 1.1, "along c": 1.2, "along b": 1.9}, "hole_density_of_states_mass_mₑ": 1.4, "effective_density_of_valence_states_at_300_K_per_cm3": 4e+19, "valence_top_at": "Γ", "distance_to_the_next_valence_band_eV": 0.34}, "ground_state": {"method": "r²SCAN", "program": "dft", "energy_above_hull_meV_per_atom": 0, "magnetic_order": "none"}, "run_times": {"this_property": ["r²SCAN single point with band energies, 6 runs (20 atoms, 36 k-points): from 6 s (bands at 64 k-points) to 11 s (bands at 320 k-points) on 16 vCPUs (AMD EPYC), summing to 53 s.", "BoltzTraP2, band interpolation and Boltzmann transport (20 atoms, 6 bands, 616 irreducible k-points): 16 s on 4 vCPUs (Intel Xeon).", "Together these used 15 vCPU-minutes."]}}